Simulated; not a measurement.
{"formula": "Mg3Au2Ga", "space_group": "Immm", "property": "plasma frequency and Fermi velocity", "method": {"name": "r²SCAN", "program": "The DFT code and BoltzTraP2 26.3.1", "known_error": "In our tests on 28 metals, its plasma frequencies missed the measured ones by 13% in the median and were mostly too high, most of all in the magnets Fe and FeSn, at 1.7 and 2.6 times the measured."}, "notes": ["BoltzTraP2 interpolated the bands from 1972 irreducible k-points. The sums over the Fermi surface are at 300 K, without spin–orbit coupling. The plasma frequency is Drude's, unscreened. All electrons are taken to have one mean free path λ, which isn't calculated. Correlations that make electrons heavier are left out."], "caution": "The crystal's structure or ground state is in some doubt; see the notes after the results.", "values": {"plasma_frequency_eV": 6.93, "rms_fermi_velocity_1e5_m_per_s": 10.8, "resistivity_times_mean_free_path_1e-16_ohm_m2": 11.6, "lowest_plasma_frequency_eV": 4.56, "highest_plasma_frequency_eV": 8.01, "resistivity_times_mean_free_path_along_best_axis_1e-16_ohm_m2": 8.88, "resistivity_times_mean_free_path_along_worst_axis_1e-16_ohm_m2": 24.2}, "structure": {"cell": {"a": 3.988, "b": 3.969, "c": 14.404}, "sites": [["Mg", "2a", 0, 0, 0], ["Mg", "4j", 0.5, 0, 0.3196], ["Au", "4j", 0.5, 0, 0.1311], ["Ga", "2c", 0.5, 0.5, 0]], "relaxed_in": "r²SCAN", "starting_structure": "a calculated one from the Alexandria database"}, "ground_state": {"method": "r²SCAN", "program": "dft", "energy_above_hull_meV_per_atom": 52, "magnetic_order": "none"}, "notes_on_the_results": {"notes": ["The plasma frequency is 8.01 eV along a, 7.71 along b and 4.56 along c, with a root mean square of 6.93. On their own k-mesh, these sums have 0.30 states per eV and atom at the Fermi level.", "The resistivity times λ is 8.88 × 10⁻¹⁶ Ω m² along a, 9.65 along b and 24.2 along c, with a harmonic mean of 11.6.", "The remaining notes are on the crystal's structure and ground state.", "Another structure of this formula, one from Alexandria in space group P4/mmm, lies 19 meV per atom below the crystal."]}, "run_times": {"this_property": ["r²SCAN single point with band energies (6 atoms, 392 k-points, bands at 130 k-points): 27 s on 4 vCPUs (Intel Xeon).", "r²SCAN single point with band energies, 6 runs (6 atoms, 392 k-points): from 8 s (bands at 320 k-points) to 16 s (bands at 941 k-points) on 16 vCPUs, summing to 77 s.", "BoltzTraP2, band interpolation and Boltzmann transport, 4 runs (6 atoms, 5 bands): from 14 s (130 irreducible k-points) to 30 s (1,972 irreducible k-points) on 4 vCPUs (AMD EPYC), summing to 73 s.", "Together these used 27 vCPU-minutes."]}}